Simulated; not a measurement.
{"formula": "CoGa", "space_group": "Pm-3m", "property": "pair of antisites", "of": {"defect": "Co and Ga on each other's sites", "charge": 0}, "method": {"name": "r²SCAN supercell, relaxed in a fixed cell", "program": "dft", "known_error": "It wasn't checked against measurement; in seven tests a larger cell changed it by up to 0.34 eV, and may change it by more where the two atoms aren't neighbours or leave their sites."}, "notes": ["Two nearby atoms of unlike elements, from among Co and Ga, were exchanged in an antiferromagnetic supercell of 64 atoms that repeats every 9.9 Å, and all atoms were relaxed in the fixed cell.", "The remaining notes are on the crystal's structure and ground state.", "r²SCAN can give a metal moments that are too large, or that the real one lacks, and can choose the wrong order."], "caution": "The crystal's structure or ground state is in some doubt; see the notes after the results.", "structure": {"cell": {"a": 2.856}, "sites": [["Co", "1a", 0, 0, 0], ["Ga", "1b", 0.5, 0.5, 0.5]], "relaxed_in": "r²SCAN", "starting_structure": "a measured one from the Crystallography Open Database"}, "values": {"energy_to_exchange_two_nearby_atoms_eV": 2.24}, "ground_state": {"method": "r²SCAN", "program": "dft", "energy_above_hull_meV_per_atom": 0, "magnetic_order": "antiferromagnetic"}, "notes_on_the_results": {"notes": ["The pair is Co–Ga (2.47 Å), whose exchange takes 2.24 eV.", "The mean distance to the atoms that were nearest to each site goes from 2.47 to 2.57 Å with Ga on Co's site (7 Ga and 1 Co, which end at 2.43 to 2.63 Å) and from 2.47 to 2.47 Å with Co on Ga's site (1 Ga and 7 Co).", "The exchanged atoms' moments: Co +2.0 μB, against +0.7 on its own site. Each is counted in a sphere whose size follows the atom's shortest bond, so part of a change can come from that. It has a net moment of 2.37 μB.", "A learned potential (PET-OMat) gave DFT its first guess, and found no other low minimum by pushing the atoms around this pair, leaving aside any in which it goes back.", "The remaining notes are on the crystal's structure and ground state.", "In its magnetic order, a distortion strains the crystal by up to 1.9%, which is averaged out in the structure that is given."]}, "run_times": {"this_property": ["The learned potential PET-OMat, relaxations of a supercell with an antisite pair (64 atoms, 1 defect position): 16 s on 16 vCPUs (Intel Xeon).", "r²SCAN relaxation in a fixed cell, 2 runs (64 atoms, 3×3×3 k-mesh, spin-polarised): 2.9 min (4 steps) and 5.0 min (5 steps) on 16 vCPUs (AMD EPYC).", "r²SCAN single point (64 atoms, 3×3×3 k-mesh, spin-polarised): 2.9 min on 16 vCPUs (AMD EPYC).", "r²SCAN single point, 2 runs (4 atoms, spin-polarised): 6 s (432 k-points) and 13 s (3,072 k-points) on 4 vCPUs (AMD EPYC).", "r²SCAN single point (64 atoms, 192 k-points, spin-polarised): 7.6 min on 32 vCPUs (AMD EPYC).", "Together these used 7.0 vCPU-hours.", "Its runs, timed or not, include those on the perfect crystal."]}}